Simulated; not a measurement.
{"series": "Guests put into the same voids of amorphous Ti₄₂Si₈N₅₀, in which only the guest changes", "guest": "Si", "host": "amorphous Ti₄₂Si₈N₅₀", "what": "One extra Si atom, put in turn into each cell's roomiest void and the roomiest that lies 4.5 Å or more from that, and the lowest way that was found out of the place in which it comes to rest. That can be the site of a host atom, which it has pushed away. These are single hops, often uphill or with neighbours moving too, and not a path across the film.", "method": "Plane-wave PAW DFT in our DFT code, in neutral cells at the host's own lattice, with a Gaussian smearing of 0.1 eV and no vibrational terms. r²SCAN relaxed the atoms to about 0.025 eV/Å, and ran climbing-image elastic bands to 0.06, at the one k-point (¼, ¼, ¼) and without the program's default test that a top has only one unstable direction. Its energies are single points with a search for lower electronic states, on a shifted 2×2×2 mesh, with a smooth cutoff centred on 510 eV, and are extrapolated to no smearing. PBEsol and RPBE have the same structures, scaled to the host's volume in that functional, with no relaxation or search of their own, so a very low barrier can come out negative. They start from r²SCAN's state, or for a foreign guest from V to Ni afresh, with a moment on it.", "search": "The learned potential PET-MAD-S 1.6 let the guest fall, up to six times, to any lower state that it found within 2 Å or behind a barrier under 0.3 eV. It then pulled it in up to 16 directions until it rested in a well 2 Å or more away, and relaxed up to six of those paths. r²SCAN ran up to four of the lowest. From r²SCAN's start, another learned potential then made bands to up to 32 points around the guest, and r²SCAN ran up to three of the lowest. Where r²SCAN met a lower start, both searches proposed again from there, for up to six rounds in all. r²SCAN's lowest band from the last start that moves the guest 1.8 Å or more is given, with any that ends in a well preferred. In 1 of the voids a like guest's result pointed to a much lower path or site, so its path, or its whole structure with this guest in its place, was tried too, with more rounds from any lower start. ", "definitions": "The solution energy is the cell's with the guest, less the host's and that of an atom of the guest's element. Where the host relaxed to a lower state once the guest was taken out, that state is the reference (host_settled_by_eV). The barrier is the path's top over its start, and the top over the element is the sum of those two. Any settling of the glass along the path counts in its top and end. An element's reference is its crystal, relaxed in each functional: diamond-type Si. A rate is (kT/h) exp(−barrier/kT), with that prefactor assumed, for a guest that is already at the start. It ignores the hop back, and so is no rate of diffusion. Neighbours lie within 0.45 Å of the sum of the two covalent radii. Charges and volumes are Bader's, and are null where the program warned of unstable basins at or beside the guest, and for Be, whose charges proved erratic. Moments are Hirshfeld's, and in a host that is otherwise no magnet a small one on the cell alone may be an artefact. atoms_near lists those within 3.6 Å of the guest, by their x, y and z from it in Å. band is at the one k-point, and gives each image's distance of the guest from its start in Å, and its energy in eV. Of the other bands, an unfinished one was usually stopped as too high, so its top is no saddle, and one to no well ends under 0.05 eV below its top. band's_warnings are the program's own codes. estimated_change_at_a_relaxed_volume_eV comes from the pressures and the bulk modulus, and isn't included in any value.", "lab_check": "This missed its check. It rests on three loose measurements of Cu's activation energy, with a mark of 25% on average. The last probably includes the energy of solution, and our mean top over the element is 58% under it. We found no value that we could use for amorphous Ta–N, Ta–Si–N, Ti–Si–N, W–N or a carbide. In 32 scored cases in metallic glasses the same barrier was on average 53% off, and too low in all. So these single hops' barriers and rates shouldn't be taken for those of long-range diffusion. No solution energy was checked.", "known_errors": "Sites differ, so in nitrides and carbides a case's mean solution energy has a standard error of about 0.24 eV (34% of its typical size), and its mean barrier one of 0.23 eV (18%). In other hosts those are 0.16 eV (26%) and 0.18 eV (16%). A missed path leaves a barrier too high, and a missed site leaves a solution energy too high and usually its barrier too low. A settling of the glass that no run exposed counts as binding, and leaves a solution energy too low. The later rounds of the search lowered the first round's top by over 0.1 eV in 161 of 791 voids. In 5% of hops the motion across the top is chiefly the host's, so the barrier of the guest's own step may differ. In 15 cases, a search twice as hard from another seed moved 90 solution energies by a mean of 0.24 eV (31% of their mean size): 22 down and 14 up by over 0.1 eV, and at worst by 2.0. It moved 88 barriers by a mean of 0.29 eV (22% of their mean size): 22 down and 24 up by over 0.1 eV, and at worst by 2.5. It moved those 15 cases' mean barriers by a mean of 0.16 eV (12% of their mean size). Going from the one k-point to the mesh moved 1309 barriers of voids and vacancies by a mean of 0.05 eV (5% of their mean size), and a 3×3×3 mesh then moved 16 voids' barriers by a mean of 0.02 eV (1% of their mean size). VASP's r²SCAN, on the same structures, differed from 23 barriers by a mean of 0.005 eV (0.5% of their mean size). The test of a top's order left 13 voids' barriers unchanged, 12 of them in metallic glasses. Three more, in trial cells of nitrides, gave no comparison, as the repeat found a lower start. No larger cell was tried.", "the_host": {"cells": "3 periodic cells with no surface, chosen from four or five for a low energy and no strong Bragg peak, though so small a cell can be partly ordered or demixed. Learned potentials quenched them from the melt (NEP89, under 1 GPa, at about 100 and 400 K/ps; PET-MAD-S 1.6 at about 200 K/ps), with springs to keep hot anions from pairing. The learned PET-MAD-S 1.6 annealed each briefly and kept whichever of 560 or more local disturbances, swaps of unlike atoms among them, lowered it, and r²SCAN relaxed it to about zero stress. Such a glass can still settle further, and a deposited film can be more porous, less pure or crystalline.", "atoms_in_a_cell": {"N": 60, "Si": 10, "Ti": 50}, "in_r²SCAN_without_spin": {"density_g_cm3": 4.37, "one_cell's_rough_bulk_modulus_GPa": 180, "states_at_the_Fermi_level_per_eV_and_atom": 0.34, "mean_Bader_charges_e": {"N": -1.82, "Si": 1.97, "Ti": 1.79}}}, "over_the_voids": {"solution_energy_eV": {"count": 6, "mean": {"r²SCAN": 0.38, "PBEsol": 0.05, "RPBE": 0.53}, "r²SCAN's_range": [-0.98, 1.63], "r²SCAN's_standard_error": 0.36, "methods'_agreement_beyond_0.05_eV": {"on_each_member's_sign": {"agree": 4, "disagree": 2}, "on_each_pair's_order": {"agree": 14, "disagree": 0, "too_close_to_tell": 1}}}, "barrier_eV": {"count": 6, "mean": {"r²SCAN": 1.14, "PBEsol": 0.93, "RPBE": 0.97}, "r²SCAN's_range": [0.49, 2.01], "r²SCAN's_standard_error": 0.24, "methods'_agreement_beyond_0.05_eV": {"on_each_member's_sign": {"agree": 6, "disagree": 0}, "on_each_pair's_order": {"agree": 14, "disagree": 0, "too_close_to_tell": 1}}}, "top_over_the_element_eV": {"count": 6, "mean": {"r²SCAN": 1.53, "PBEsol": 0.97, "RPBE": 1.5}, "r²SCAN's_range": [0.58], "r²SCAN's_standard_error": 0.33, "methods'_agreement_beyond_0.05_eV": {"on_each_member's_sign": {"agree": 6, "disagree": 0}, "on_each_pair's_order": {"agree": 15, "disagree": 0}}}}, "voids": [{"cell": 1, "solution_energy_eV": {"r²SCAN": 1.63, "PBEsol": 1.48, "RPBE": 1.71}, "end_over_start_eV": {"PBEsol": 0.31, "RPBE": 0.55}, "log10_of_the_hop's_rate_per_s": {"100 °C": {"r²SCAN": -3.2, "PBEsol": 3.2, "RPBE": 0.6, "spread": 6.4}, "400 °C": {"r²SCAN": 4.2, "PBEsol": 7.8, "RPBE": 6.3, "spread": 3.6}}, "in_r²SCAN": {"start's_distance_from_the_void_Å": 1.8, "at_the_start": {"neighbours": {"N": {"count": 1, "shortest_Å": 1.97, "mean_Å": 1.97}, "Ti": {"count": 5, "shortest_Å": 2.38, "mean_Å": 2.52}}, "charge_e": -0.32, "volume_Å³": 20.5, "moment_μB": 0.0, "atoms_near": "N -1.00 -1.65 0.39; Ti 0.19 -1.94 -1.36; Ti -1.04 1.95 0.91; Ti 0.80 -1.81 1.51; Ti -2.23 -0.33 -1.12; Ti -1.79 -0.76 2.01; N -0.03 2.80 -1.10; N 1.99 -0.39 2.35; N 1.58 -0.96 -2.52; N 0.72 2.39 1.92; N -2.75 1.65 -0.59; N -1.17 0.37 -3.07; N 1.48 -2.99 -0.18; Si 2.01 1.35 2.31; Ti -1.55 2.20 -2.06; N -0.35 -1.39 3.12; N -1.78 -2.27 -1.99; N -2.40 1.10 2.32"}, "host_atoms_displaced_over_1_Å_at_the_start": {"N": 1}, "rise_in_the_cell's_pressure_on_insertion_GPa": 1.58, "estimated_change_at_a_relaxed_volume_eV": {"solution_energy": -0.06, "barrier": 0.0}, "at_the_top": {"neighbours": {"N": {"count": 2, "shortest_Å": 1.69, "mean_Å": 1.74}, "Si": {"count": 1, "shortest_Å": 2.52, "mean_Å": 2.52}, "Ti": {"count": 3, "shortest_Å": 2.59, "mean_Å": 2.67}}, "charge_e": 1.52, "volume_Å³": 12.3, "moment_μB": 0.0}, "moving_most_across_the_top": "the guest", "at_the_end": {"neighbours": {"N": {"count": 2, "shortest_Å": 1.78, "mean_Å": 1.86}, "Si": {"count": 1, "shortest_Å": 2.6, "mean_Å": 2.6}, "Ti": {"count": 4, "shortest_Å": 2.37, "mean_Å": 2.67}}, "charge_e": 0.83, "volume_Å³": 14.5, "moment_μB": 0.0, "cell's_moment_μB": 0.3}, "jump_Å": 3.41, "neighbours_left_behind": 6, "other_atoms_that_moved_over_1_Å": ["N 1.4"], "band": [[0.0, 0.0], [0.5, 0.43], [0.9, 0.61], [1.2, 0.86], [1.4, 0.81], [1.8, 0.62], [1.8, 0.59], [2.2, 0.62], [2.7, 1.11], [3.4, 0.62]], "other_bands'_tops_eV": ["1.17", "1.26", "1.47", "1.26 (unfinished)", "1.43 (unfinished)"], "moved_with_spin": false, "rise_in_the_cell's_pressure_from_start_to_top_GPa": 0.04}}, {"cell": 1, "solution_energy_eV": {"r²SCAN": 0.65, "PBEsol": 0.27, "RPBE": 0.79}, "barrier_eV": {"r²SCAN": 1.41, "PBEsol": 1.17, "RPBE": 1.26}, "top_over_the_element_eV": {"r²SCAN": 2.06, "PBEsol": 1.45, "RPBE": 2.05}, "end_over_start_eV": {"r²SCAN": 1.3, "PBEsol": 0.94, "RPBE": 1.22}, "log10_of_the_hop's_rate_per_s": {"100 °C": {"r²SCAN": -6.2, "PBEsol": -3.0, "RPBE": -4.1, "spread": 3.2}, "400 °C": {"r²SCAN": 2.6, "PBEsol": 4.4, "RPBE": 3.7, "spread": 1.8}}, "in_r²SCAN": {"start's_distance_from_the_void_Å": 0.6, "at_the_start": {"neighbours": {"N": {"count": 3, "shortest_Å": 1.8, "mean_Å": 1.83}, "Ti": {"count": 5, "shortest_Å": 2.62, "mean_Å": 2.84}}, "charge_e": 1.93, "volume_Å³": 9.1, "moment_μB": 0.0, "cell's_moment_μB": 0.7}, "host_atoms_displaced_over_1_Å_at_the_start": {}, "rise_in_the_cell's_pressure_on_insertion_GPa": 0.6, "estimated_change_at_a_relaxed_volume_eV": {"solution_energy": -0.01, "barrier": 0.01}, "at_the_top": {"neighbours": {"N": {"count": 2, "shortest_Å": 1.74, "mean_Å": 1.77}, "Ti": {"count": 5, "shortest_Å": 2.51, "mean_Å": 2.73}}, "charge_e": 1.53, "volume_Å³": 11.2, "moment_μB": 0.0, "atoms_near": "N 1.11 -1.06 -0.82; N -1.48 -0.86 -0.56; N -0.64 1.27 -2.02; Ti -0.34 -0.56 -2.43; Ti -0.07 2.24 1.31; N -0.62 -1.46 2.13; Ti -2.54 0.81 -0.20; Ti 0.84 -2.43 0.94; Si -0.57 0.17 2.80; N 2.13 -0.97 1.73; Ti -2.34 -1.79 1.07; N -1.93 2.50 0.45; Ti 3.12 -1.25 -0.11; N 2.09 2.17 1.50; Ti 2.24 0.58 2.74"}, "moving_most_across_the_top": "the guest", "at_the_end": {"neighbours": {"N": {"count": 3, "shortest_Å": 1.75, "mean_Å": 1.83}, "Si": {"count": 1, "shortest_Å": 2.62, "mean_Å": 2.62}, "Ti": {"count": 5, "shortest_Å": 2.7, "mean_Å": 2.77}}, "charge_e": 1.85, "volume_Å³": 9.6, "moment_μB": 0.0}, "jump_Å": 2.15, "neighbours_left_behind": 4, "other_atoms_that_moved_over_1_Å": ["Ti 1.7"], "band": [[0.0, 0.0], [0.0, 0.1], [0.3, 0.64], [0.8, 1.02], [1.1, 1.07], [1.3, 1.23], [1.6, 1.38], [2.0, 1.22], [2.1, 1.23], [2.1, 1.37], [2.1, 1.27]], "band's_warnings": ["neb_end_point"], "other_bands'_tops_eV": ["1.38", "2.40 (unfinished)", "2.72 (unfinished)", "3.29 (unfinished)"], "moved_with_spin": false, "rise_in_the_cell's_pressure_from_start_to_top_GPa": -0.29}}, {"cell": 2, "solution_energy_eV": {"r²SCAN": -0.98, "PBEsol": -1.4, "RPBE": -0.8}, "barrier_eV": {"r²SCAN": 2.01, "PBEsol": 1.83, "RPBE": 1.77}, "top_over_the_element_eV": {"r²SCAN": 1.03, "PBEsol": 0.44, "RPBE": 0.97}, "end_over_start_eV": {"r²SCAN": 1.9, "PBEsol": 1.87, "RPBE": 1.72}, "log10_of_the_hop's_rate_per_s": {"100 °C": {"r²SCAN": -14.2, "PBEsol": -11.8, "RPBE": -11.1, "spread": 3.1}, "400 °C": {"r²SCAN": -1.9, "PBEsol": -0.6, "RPBE": -0.1, "spread": 1.8}}, "host_settled_by_eV": {"r²SCAN": 0.22}, "in_r²SCAN": {"start's_distance_from_the_void_Å": 1.1, "at_the_start": {"neighbours": {"N": {"count": 2, "shortest_Å": 1.78, "mean_Å": 1.79}, "Si": {"count": 2, "shortest_Å": 2.35, "mean_Å": 2.47}, "Ti": {"count": 1, "shortest_Å": 2.49, "mean_Å": 2.49}}, "charge_e": 1.36, "volume_Å³": 12.8, "moment_μB": 0.0}, "host_atoms_displaced_over_1_Å_at_the_start": {"Ti": 1}, "rise_in_the_cell's_pressure_on_insertion_GPa": 0.36, "estimated_change_at_a_relaxed_volume_eV": {"solution_energy": 0.0, "barrier": -0.02}, "at_the_top": {"neighbours": {"N": {"count": 1, "shortest_Å": 1.75, "mean_Å": 1.75}, "Si": {"count": 2, "shortest_Å": 2.31, "mean_Å": 2.31}, "Ti": {"count": 3, "shortest_Å": 2.61, "mean_Å": 2.64}}, "charge_e": 0.08, "volume_Å³": 19.7, "moment_μB": 0.0, "atoms_near": "N 0.66 -1.03 -1.25; Si -1.30 1.81 -0.62; Si -1.08 0.35 2.02; Ti -1.35 -1.67 -1.50; Ti 0.95 -2.42 0.43; Ti 0.33 0.54 -2.57; N -0.28 2.98 0.22; N -1.21 -2.88 0.14; N 1.80 1.86 -2.02; Ti -3.34 0.32 -0.07; N -1.49 -0.32 -3.03; N -0.88 2.33 -2.33"}, "moving_most_across_the_top": "the guest", "at_the_end": {"neighbours": {"N": {"count": 1, "shortest_Å": 1.83, "mean_Å": 1.83}, "Si": {"count": 2, "shortest_Å": 2.23, "mean_Å": 2.25}, "Ti": {"count": 4, "shortest_Å": 2.43, "mean_Å": 2.7}}, "charge_e": -0.28, "volume_Å³": 19.0, "moment_μB": 0.0}, "jump_Å": 2.57, "neighbours_left_behind": 2, "other_atoms_that_moved_over_1_Å": ["Si 1.3"], "band": [[0.0, 0.0], [0.3, 0.32], [0.8, 0.55], [1.1, 0.54], [1.2, 0.8], [1.3, 1.23], [1.5, 1.63], [2.0, 1.98], [2.4, 1.97], [2.5, 1.98], [2.6, 1.9]], "other_bands'_tops_eV": ["2.72 (unfinished)", "3.07 (unfinished)", "3.47 (unfinished)"], "moved_with_spin": false, "rise_in_the_cell's_pressure_from_start_to_top_GPa": 0.59}}, {"cell": 2, "took_the_site_of_a_host_atom": "Ti", "doubts": ["Some of these results are doubtful; see the notes after them."], "solution_energy_eV": {"r²SCAN": 0.07, "PBEsol": -0.38, "RPBE": 0.27}, "barrier_eV": {"r²SCAN": 0.5, "PBEsol": 0.52, "RPBE": 0.4}, "top_over_the_element_eV": {"r²SCAN": 0.58, "PBEsol": 0.14, "RPBE": 0.68}, "end_over_start_eV": {"r²SCAN": -0.32, "PBEsol": -0.39, "RPBE": -0.34}, "log10_of_the_hop's_rate_per_s": {"100 °C": {"r²SCAN": 6.1, "PBEsol": 5.9, "RPBE": 7.4, "spread": 1.5}, "400 °C": {"r²SCAN": 9.4, "PBEsol": 9.3, "RPBE": 10.1, "spread": 0.8}}, "host_settled_by_eV": {"r²SCAN": 0.55}, "in_r²SCAN": {"start's_distance_from_the_void_Å": 3.3, "at_the_start": {"neighbours": {"N": {"count": 4, "shortest_Å": 1.73, "mean_Å": 1.81}, "Ti": {"count": 7, "shortest_Å": 2.56, "mean_Å": 2.75}}, "charge_e": 2.43, "volume_Å³": 6.1, "moment_μB": 0.0, "atoms_near": "N 0.24 1.53 -0.77; N -0.22 0.51 1.67; N -1.28 -1.27 0.00; N 0.74 -0.94 -1.55; Ti 0.52 -2.50 0.16; Ti 1.50 -0.62 2.04; Ti -1.28 -1.30 -2.02; Ti -1.49 -1.35 1.95; Ti 0.46 2.36 1.44; Ti 0.72 0.92 -2.58; Ti 2.69 -0.59 -1.02; N 0.36 -2.27 2.27; N 2.58 -1.98 0.67; N -1.05 0.12 -3.38; Si -3.36 0.91 -0.75"}, "host_atoms_displaced_over_1_Å_at_the_start": {"Si": 1, "Ti": 2}, "rise_in_the_cell's_pressure_on_insertion_GPa": 0.76, "estimated_change_at_a_relaxed_volume_eV": {"solution_energy": 0.02, "barrier": 0.0}, "at_the_top": {"neighbours": {"N": {"count": 2, "shortest_Å": 1.86, "mean_Å": 1.86}, "Ti": {"count": 5, "shortest_Å": 2.39, "mean_Å": 2.66}}, "charge_e": 0.85, "volume_Å³": 14.7, "moment_μB": 0.0, "atoms_near": "N -0.91 -0.44 1.56; N -0.87 0.62 -1.52; Ti -0.37 1.46 1.85; Ti 1.81 -1.72 -0.74; N -0.24 -2.26 -1.28; Ti -0.18 -0.81 -2.55; Ti -0.90 2.49 -0.88; Ti 0.60 -1.65 2.22; N 1.72 -0.38 -2.72; Ti 2.71 0.15 1.79; N -1.46 2.92 0.93; N 3.32 -0.72 0.12; N 0.93 3.22 -0.59; N 1.31 1.36 2.87"}, "moving_most_across_the_top": "Ti, 5.0 Å from the guest", "at_the_end": {"neighbours": {"N": {"count": 2, "shortest_Å": 1.82, "mean_Å": 1.87}, "Ti": {"count": 3, "shortest_Å": 2.45, "mean_Å": 2.6}}, "charge_e": 0.86, "volume_Å³": 15.6, "moment_μB": 0.0}, "jump_Å": 2.91, "neighbours_left_behind": 8, "other_atoms_that_moved_over_1_Å": ["N 1.6", "N 1.4", "Ti 1.3", "N 1.1", "N 1.0"], "band": [[0.0, 0.0], [0.4, 0.28], [0.5, 0.12], [1.2, 0.29], [1.4, 0.41], [1.6, 0.07], [2.9, -0.4]], "other_bands'_tops_eV": ["0.80", "0.80", "1.69"], "moved_with_spin": false, "rise_in_the_cell's_pressure_from_start_to_top_GPa": 0.06}, "notes_on_the_results": {"doubts": ["The motion across the top is chiefly that of other atoms, so the barrier of the hopping atom's own step may differ.", "The host settled by 0.6 eV around this guest, so its cell is no longer quite the one that other guests met."]}}, {"cell": 3, "solution_energy_eV": {"r²SCAN": 0.13, "PBEsol": -0.09, "RPBE": 0.38}, "barrier_eV": {"r²SCAN": 1.26, "PBEsol": 0.95, "RPBE": 1.08}, "top_over_the_element_eV": {"r²SCAN": 1.39, "PBEsol": 0.86, "RPBE": 1.47}, "end_over_start_eV": {"r²SCAN": 1.08, "PBEsol": 0.8, "RPBE": 0.9}, "log10_of_the_hop's_rate_per_s": {"100 °C": {"r²SCAN": -4.1, "PBEsol": 0.1, "RPBE": -1.8, "spread": 4.2}, "400 °C": {"r²SCAN": 3.7, "PBEsol": 6.1, "RPBE": 5.0, "spread": 2.4}}, "in_r²SCAN": {"start's_distance_from_the_void_Å": 1.6, "at_the_start": {"neighbours": {"Ti": {"count": 7, "shortest_Å": 2.47, "mean_Å": 2.73}}, "charge_e": -1.3, "volume_Å³": 25.0, "moment_μB": 0.0, "atoms_near": "Ti 0.95 1.95 1.16; Ti -1.00 -1.13 -2.01; Ti 2.50 0.32 -0.87; Ti -0.21 1.95 -1.86; Ti -1.32 -2.20 1.13; N -1.29 -0.75 2.38; Ti 0.80 -2.79 -0.44; Ti 2.05 -1.38 1.77; N -1.20 -2.75 -0.78; N 0.83 -1.92 -2.32; N 1.43 0.23 2.79; N -1.12 2.21 2.10; N 0.44 -2.72 1.76; N 1.80 1.69 -2.20; Si -1.42 0.82 3.04; N 2.93 1.77 0.53; N 2.72 -2.14 -0.16; N 0.60 3.41 -0.43; N -0.81 0.59 -3.39"}, "host_atoms_displaced_over_1_Å_at_the_start": {"N": 1}, "rise_in_the_cell's_pressure_on_insertion_GPa": 0.88, "estimated_change_at_a_relaxed_volume_eV": {"solution_energy": -0.02, "barrier": 0.0}, "at_the_top": {"neighbours": {"Ti": {"count": 6, "shortest_Å": 2.57, "mean_Å": 2.77}}, "charge_e": -0.74, "volume_Å³": 23.4, "moment_μB": 0.0, "atoms_near": "N -0.72 1.64 -1.47; Ti 1.31 1.12 -1.91; Ti -2.40 -1.14 -0.16; Ti 0.44 -1.94 -1.82; N -2.60 0.77 0.14; Ti 2.32 1.09 1.17; N 0.42 1.31 2.47; Ti 0.13 2.93 0.14; Ti -1.79 1.29 1.94; N 0.21 -1.66 2.54; N -1.73 -1.79 -1.96; Ti -1.44 0.07 -2.94; Si 0.05 -0.13 3.27; N 2.10 2.52 -0.36; N 0.67 -0.33 -3.28; Ti 0.07 -3.19 1.41; N 0.32 -3.50 -0.49"}, "moving_most_across_the_top": "the guest", "at_the_end": {"neighbours": {"N": {"count": 1, "shortest_Å": 1.88, "mean_Å": 1.88}, "Ti": {"count": 7, "shortest_Å": 2.53, "mean_Å": 2.8}}, "charge_e": -0.21, "volume_Å³": 21.1, "moment_μB": 0.0}, "jump_Å": 2.11, "neighbours_left_behind": 4, "other_atoms_that_moved_over_1_Å": [], "band": [[0.0, 0.0], [0.2, 0.09], [0.6, 0.39], [1.0, 0.75], [1.4, 1.05], [1.8, 1.27], [2.1, 1.11]], "other_bands'_tops_eV": ["1.27", "1.69", "4.50 (unfinished)", "5.70 (unfinished)"], "moved_with_spin": false, "rise_in_the_cell's_pressure_from_start_to_top_GPa": -0.02}}, {"cell": 3, "solution_energy_eV": {"r²SCAN": 0.8, "PBEsol": 0.4, "RPBE": 0.83}, "barrier_eV": {"r²SCAN": 0.49, "PBEsol": 0.36, "RPBE": 0.39}, "top_over_the_element_eV": {"r²SCAN": 1.29, "PBEsol": 0.76, "RPBE": 1.22}, "end_over_start_eV": {"r²SCAN": 0.15, "PBEsol": -0.17, "RPBE": 0.16}, "log10_of_the_hop's_rate_per_s": {"100 °C": {"r²SCAN": 6.2, "PBEsol": 8.0, "RPBE": 7.6, "spread": 1.8}, "400 °C": {"r²SCAN": 9.4, "PBEsol": 10.5, "RPBE": 10.2, "spread": 1.1}}, "in_r²SCAN": {"start's_distance_from_the_void_Å": 1.8, "at_the_start": {"neighbours": {"N": {"count": 1, "shortest_Å": 1.83, "mean_Å": 1.83}, "Si": {"count": 1, "shortest_Å": 2.29, "mean_Å": 2.29}, "Ti": {"count": 4, "shortest_Å": 2.51, "mean_Å": 2.62}}, "charge_e": 0.07, "volume_Å³": 16.6, "moment_μB": 0.0}, "host_atoms_displaced_over_1_Å_at_the_start": {"N": 1}, "rise_in_the_cell's_pressure_on_insertion_GPa": 0.83, "estimated_change_at_a_relaxed_volume_eV": {"solution_energy": -0.02, "barrier": 0.0}, "at_the_top": {"neighbours": {"N": {"count": 1, "shortest_Å": 1.78, "mean_Å": 1.78}, "Si": {"count": 1, "shortest_Å": 2.35, "mean_Å": 2.35}, "Ti": {"count": 4, "shortest_Å": 2.7, "mean_Å": 2.83}}, "charge_e": 0.16, "volume_Å³": 18.1, "moment_μB": 0.0, "cell's_moment_μB": 0.4, "atoms_near": "N 0.38 1.25 1.21; Si 1.33 -0.55 -1.86; N -2.33 0.96 0.55; Si -1.26 1.43 1.90; Ti -2.26 -0.15 -1.46; Ti 2.47 0.60 1.09; Ti -2.19 -1.27 1.25; N 0.88 -2.27 -1.74; N 0.27 0.21 -3.01; Ti 0.83 2.93 -0.09; N -2.26 -1.98 -0.55; Ti -0.53 2.07 -2.38; N 2.61 -1.23 1.46; Ti 2.14 -2.59 -0.08; N -1.75 0.05 2.92; Ti -0.83 -3.18 -1.10"}, "moving_most_across_the_top": "the guest", "at_the_end": {"neighbours": {"N": {"count": 2, "shortest_Å": 1.86, "mean_Å": 1.87}, "Ti": {"count": 4, "shortest_Å": 2.55, "mean_Å": 2.7}}, "charge_e": 0.81, "volume_Å³": 14.5, "moment_μB": 0.0, "cell's_moment_μB": 0.5}, "jump_Å": 2.43, "neighbours_left_behind": 4, "other_atoms_that_moved_over_1_Å": ["N 1.9"], "band": [[0.0, 0.0], [0.1, 0.35], [0.3, 0.06], [0.5, 0.16], [1.1, 0.51], [1.6, 0.39], [1.8, 0.38], [1.9, 0.33], [1.9, 0.18], [2.1, 0.21], [2.4, 0.19]], "band's_warnings": ["neb_end_point"], "other_bands'_tops_eV": ["1.38", "2.47 (unfinished)", "3.22 (unfinished)"], "moved_with_spin": false, "rise_in_the_cell's_pressure_from_start_to_top_GPa": -0.12}}], "run_times": ["a search for paths on the learned potential PET-MAD-S 1.6 (121 atoms): 2,147 s on 16 vCPUs (AMD EPYC).", "r²SCAN relaxations and elastic bands in our DFT code, for a guest in a void, 14 runs (121 atoms): 220 to 2,545 s each on 16 vCPUs (AMD EPYC, AMD EPYC 9755, AMD EPYC 9R45, Intel Xeon).", "searches for saddles and their ends with a learned potential, and not DFT, 8 runs (121 atoms): 42 to 261 s each on one shared H100.", "a search for paths on the learned potential PET-MAD-S 1.6, 3 runs (121 atoms): 1,825 to 2,299 s each on 4 vCPUs (AMD EPYC, AMD EPYC 9755).", "searches for lower electronic states, and single points in r²SCAN, PBEsol and RPBE, in our DFT code, 7 runs (120 to 121 atoms): 1,127 to 11,424 s each on 16 vCPUs (AMD EPYC 9755, Intel Xeon).", "r²SCAN relaxations and elastic bands in our DFT code, for a guest in a void, 4 runs (121 atoms): 21 to 72 s each on one H100.", "searches for lower electronic states, and single points in r²SCAN, PBEsol and RPBE, in our DFT code, 2 runs (120 to 121 atoms): 41 to 94 s each on one H100.", "r²SCAN relaxation of an element's crystal in our DFT code (2 atoms): 6 s on 8 vCPUs (AMD EPYC).", "PBEsol relaxation of an element's crystal in our DFT code (2 atoms): 5 s on 8 vCPUs (AMD EPYC).", "RPBE relaxation of an element's crystal in our DFT code (2 atoms): 6 s on 8 vCPUs (AMD EPYC).", "searches for lower electronic states, and single points in r²SCAN, PBEsol and RPBE, in our DFT code, 2 runs (120 atoms): 40 to 43 s each on one H200."]}